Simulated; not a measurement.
{"formula": "Y3Ni2Ir7", "space_group": "R-3m", "property": "electric field gradients and quadrupole couplings", "method": {"name": "r²SCAN", "program": "our DFT code", "known_error": "These runs use's own PAW data, which differ from the ground state's."}, "notes": ["The gradients are for atoms at rest. Vzz is the tensor's principal value of largest size. A coupling is the size of eQVzz/h, for the isotope's tabulated quadrupole moment Q (Stone, IAEA, INDC(NDS)-0833, 2021). A site's number counts its element's sites in the structure's order.", "Spin–orbit coupling is left out, which can move the gradients at and beside Ir. In our tests it moved some heavy elements' by next to nothing, and Bi's in Bi₂Se₃ by over half."], "caution": "Some of these results are doubtful; see the notes after them.", "values": {"sites": {"Y1": {"Vzz_1e21_V_per_m2": 4.32, "asymmetry": 0.0}, "Y2": {"Vzz_1e21_V_per_m2": 1.28, "asymmetry": 0.0}, "Ni": {"Vzz_1e21_V_per_m2": -0.69, "asymmetry": 0.0, "isotope": "61Ni", "quadrupole_coupling_size_MHz": 2.71, "highest_NQR_line_MHz": 1.35}, "Ir1": {"Vzz_1e21_V_per_m2": -17.1, "asymmetry": 0.0, "Vzz_axis": "along c", "isotope": "191Ir", "quadrupole_coupling_size_MHz": 336, "highest_NQR_line_MHz": 168}, "Ir2": {"Vzz_1e21_V_per_m2": -20.1, "asymmetry": 0.16, "Vzz_axis": "at 38° to its shortest bond (to Ni)", "isotope": "191Ir", "quadrupole_coupling_size_MHz": 398, "highest_NQR_line_MHz": 200}}}, "structure": {"cell": {"a": 5.253, "c": 25.214}, "sites": [["Y", "3a", 0, 0, 0], ["Y", "6c", 0, 0, 0.14], ["Ni", "6c", 0, 0, 0.3334], ["Ir", "3b", 0, 0, 0.5], ["Ir", "18h", 0.1657, 0.8343, 0.2539]], "relaxed_in": "r²SCAN", "starting_structure": "a calculated one from the Alexandria database"}, "ground_state": {"method": "r²SCAN", "program": "our DFT code", "energy_above_hull_meV_per_atom": 0, "magnetic_order": "none"}, "notes_on_the_results": {"notes": ["By Löwdin's projections in our DFT code, Ir1's d orbitals hold 7.98 electrons, and dxy + dx²−y² − (dxz + dyz)/2 − dz² is +0.28, with z along the axis of Vzz; Ir2's d orbitals hold 7.99 electrons, and dxy + dx²−y² − (dxz + dyz)/2 − dz² is +0.25, with z along the axis of Vzz. These counts move charge from anions to cations, so they compare only between sites with like neighbours, and to about 0.03 electron. A positive imbalance makes Vzz more positive, but uneven p orbitals, which aren't counted, often outweigh it.", "The gradient at Ir1 and Ir2 is less sure than the known error says.", "The gradient at Ni is less sure than the known error says. In our repeats of gradients over 0.3 × 10²¹ V/m² that passed our other checks, our DFT code's and VASP's sizes differed by over a quarter at 17 of 48 sites of Ni, against 4% of the sites of most other elements.", "At Y1, Y2 and Ni, a coarser mesh of k-points may change the gradient by up to a quarter, or by 0.04 × 10²¹ V/m² where it is small."]}, "run_times": {"this_property": ["Our DFT code, r²SCAN single point with electric field gradients (12 atoms, 864 k-points): 71 s on 4 vCPUs (Intel Xeon).", "Our DFT code, r²SCAN single point with electric field gradients on a coarser k-mesh as a check (12 atoms, 500 k-points): 26 s on 4 vCPUs (Intel Xeon).", "Our DFT code, r²SCAN single point (12 atoms, 500 k-points): 31 s on 4 vCPUs (AMD EPYC).", "Together these used 8.5 vCPU-minutes."]}}